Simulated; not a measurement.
{"series": "exchange with a surface group, as the face changes (reaction: SiH₂Cl₂(g) + Cl* → H* + SiHCl₃(g); crystal: Ge; cover of the other sites: Cl; at a surface Ge atom)", "what_changes": "the face", "about": "These values are gathered from the members' own records, and the series may have further members that aren't given here. A pair of members is compared in the methods that have both. The methods disagree on it if two put it in opposite orders, each by more than any stated margin, and it's otherwise too close to tell if one is within that margin. Signs are counted likewise. A percentage is null where the mean size is within the margin. Agreement between methods doesn't show that they're right.", "quantities": [{"quantity": "the barrier from the lowest earlier minimum on the surface to the saddle, in eV", "methods_and_checks": ["Plane-wave PAW DFT on slabs in the DFT code, with no zero-point terms. A learned potential proposed the structures, r²SCAN+rVV10 converged them, and any other method is a single point on those. This sort of step hasn't been checked against measurements. Where 17 of our saddles' energies from the gas were set against experiments, mostly for small molecules on silicon and metals, r²SCAN+rVV10 was off by 0.38 eV on average (70% of their mean size), and too low in 16. On the same structures the error was 0.30 eV (55%) in rev-vdW-DF2, 0.28 eV (51%) in RPBE. RPBE has no dispersion term, so can put a state that dispersion binds, as it does a large adsorbed molecule, far too high. The methods' agreement is therefore also counted without it. A value “on a cluster” is a hybrid's on the slab, corrected to the named method on a cluster that is cut from it, and so isn't independent of that hybrid's."], "members": [{"member": "(001)-2×1", "r²SCAN+rVV10": 1.33, "CCSD(T) on a cluster": 1.5, "HSE06-D3(BJ)": 1.31, "rev-vdW-DF2": 1.25, "RPBE": 1.89, "ωB97M-V": 1.42}, {"member": "(110)", "r²SCAN+rVV10": 2.06, "CCSD(T) on a cluster": 2.29, "HSE06-D3(BJ)": 1.99, "rev-vdW-DF2": 1.98, "RPBE": 2.58, "ωB97M-V": 2.24}, {"member": "(111)", "r²SCAN+rVV10": 1.88, "CCSD(T) on a cluster": 2.22, "HSE06-D3(BJ)": 1.91, "rev-vdW-DF2": 1.77, "RPBE": 2.39, "ωB97M-V on a cluster": 2.14}], "agreement": {"margin": 0.03, "all methods but CCSD(T) on a cluster and RPBE and ωB97M-V on a cluster": {"on_each_member's_sign": {"agree": 3, "disagree": 0}, "on_each_pair's_order": {"agree": 3, "disagree": 0}}, "all methods": {"on_each_member's_sign": {"agree": 3, "disagree": 0}, "on_each_pair's_order": {"agree": 3, "disagree": 0}}, "HSE06-D3(BJ) against r²SCAN+rVV10": {"on_each_member's_sign": {"agree": 3, "disagree": 0}, "on_each_pair's_order": {"agree": 3, "disagree": 0}, "mean_difference": -0.02, "mean_absolute_difference_as_percent_of_the_mean_size": 2.3, "mean_absolute_difference_in_changes_between_members_as_percent_of_their_mean_size": 13.7}, "rev-vdW-DF2 against r²SCAN+rVV10": {"on_each_member's_sign": {"agree": 3, "disagree": 0}, "on_each_pair's_order": {"agree": 3, "disagree": 0}, "mean_difference": -0.09, "mean_absolute_difference_as_percent_of_the_mean_size": 5.1, "mean_absolute_difference_in_changes_between_members_as_percent_of_their_mean_size": 4.1}, "ωB97M-V against r²SCAN+rVV10": {"on_each_member's_sign": {"agree": 2, "disagree": 0}, "on_each_pair's_order": {"agree": 1, "disagree": 0}, "mean_difference": 0.135, "mean_absolute_difference_as_percent_of_the_mean_size": 8.0, "mean_absolute_difference_in_changes_between_members_as_percent_of_their_mean_size": 12.3}, "CCSD(T) on a cluster against r²SCAN+rVV10": {"on_each_member's_sign": {"agree": 3, "disagree": 0}, "on_each_pair's_order": {"agree": 3, "disagree": 0}, "mean_difference": 0.247, "mean_absolute_difference_as_percent_of_the_mean_size": 14.0, "mean_absolute_difference_in_changes_between_members_as_percent_of_their_mean_size": 23.3}, "RPBE against r²SCAN+rVV10": {"on_each_member's_sign": {"agree": 3, "disagree": 0}, "on_each_pair's_order": {"agree": 3, "disagree": 0}, "mean_difference": 0.53, "mean_absolute_difference_as_percent_of_the_mean_size": 30.2, "mean_absolute_difference_in_changes_between_members_as_percent_of_their_mean_size": 6.8}}}, {"quantity": "the largest rise on the whole way from the reactants to the products, any desorption included, in eV", "methods_and_checks": ["Plane-wave PAW DFT on slabs in the DFT code, with no zero-point terms. A learned potential proposed the structures, r²SCAN+rVV10 converged them, and any other method is a single point on those. This sort of step hasn't been checked against measurements. Where 17 of our saddles' energies from the gas were set against experiments, mostly for small molecules on silicon and metals, r²SCAN+rVV10 was off by 0.38 eV on average (70% of their mean size), and too low in 16. On the same structures the error was 0.30 eV (55%) in rev-vdW-DF2, 0.28 eV (51%) in RPBE. RPBE has no dispersion term, so can put a state that dispersion binds, as it does a large adsorbed molecule, far too high. The methods' agreement is therefore also counted without it. A value “on a cluster” is a hybrid's on the slab, corrected to the named method on a cluster that is cut from it, and so isn't independent of that hybrid's."], "members": [{"member": "(001)-2×1", "r²SCAN+rVV10": 1.33, "CCSD(T) on a cluster": 1.5, "HSE06-D3(BJ)": 1.31, "rev-vdW-DF2": 1.25, "RPBE": 2.13, "ωB97M-V": 1.42}, {"member": "(110)", "r²SCAN+rVV10": 2.06, "CCSD(T) on a cluster": 2.29, "HSE06-D3(BJ)": 1.99, "rev-vdW-DF2": 1.98, "RPBE": 2.72, "ωB97M-V": 2.24}, {"member": "(111)", "r²SCAN+rVV10": 1.88, "CCSD(T) on a cluster": 2.22, "HSE06-D3(BJ)": 1.91, "rev-vdW-DF2": 1.77, "RPBE": 2.54, "ωB97M-V on a cluster": 2.14}], "agreement": {"margin": 0.03, "all methods but CCSD(T) on a cluster and RPBE and ωB97M-V on a cluster": {"on_each_member's_sign": {"agree": 3, "disagree": 0}, "on_each_pair's_order": {"agree": 3, "disagree": 0}}, "all methods": {"on_each_member's_sign": {"agree": 3, "disagree": 0}, "on_each_pair's_order": {"agree": 3, "disagree": 0}}, "HSE06-D3(BJ) against r²SCAN+rVV10": {"on_each_member's_sign": {"agree": 3, "disagree": 0}, "on_each_pair's_order": {"agree": 3, "disagree": 0}, "mean_difference": -0.02, "mean_absolute_difference_as_percent_of_the_mean_size": 2.3, "mean_absolute_difference_in_changes_between_members_as_percent_of_their_mean_size": 13.7}, "rev-vdW-DF2 against r²SCAN+rVV10": {"on_each_member's_sign": {"agree": 3, "disagree": 0}, "on_each_pair's_order": {"agree": 3, "disagree": 0}, "mean_difference": -0.09, "mean_absolute_difference_as_percent_of_the_mean_size": 5.1, "mean_absolute_difference_in_changes_between_members_as_percent_of_their_mean_size": 4.1}, "ωB97M-V against r²SCAN+rVV10": {"on_each_member's_sign": {"agree": 2, "disagree": 0}, "on_each_pair's_order": {"agree": 1, "disagree": 0}, "mean_difference": 0.135, "mean_absolute_difference_as_percent_of_the_mean_size": 8.0, "mean_absolute_difference_in_changes_between_members_as_percent_of_their_mean_size": 12.3}, "CCSD(T) on a cluster against r²SCAN+rVV10": {"on_each_member's_sign": {"agree": 3, "disagree": 0}, "on_each_pair's_order": {"agree": 3, "disagree": 0}, "mean_difference": 0.247, "mean_absolute_difference_as_percent_of_the_mean_size": 14.0, "mean_absolute_difference_in_changes_between_members_as_percent_of_their_mean_size": 23.3}, "RPBE against r²SCAN+rVV10": {"on_each_member's_sign": {"agree": 3, "disagree": 0}, "on_each_pair's_order": {"agree": 3, "disagree": 0}, "mean_difference": 0.707, "mean_absolute_difference_as_percent_of_the_mean_size": 40.2, "mean_absolute_difference_in_changes_between_members_as_percent_of_their_mean_size": 19.2}}}, {"quantity": "the saddle's energy from the gas, in eV", "methods_and_checks": ["Plane-wave PAW DFT on slabs in the DFT code, with no zero-point terms. A learned potential proposed the structures, r²SCAN+rVV10 converged them, and any other method is a single point on those. This sort of step hasn't been checked against measurements. Where 17 of our saddles' energies from the gas were set against experiments, mostly for small molecules on silicon and metals, r²SCAN+rVV10 was off by 0.38 eV on average (70% of their mean size), and too low in 16. On the same structures the error was 0.30 eV (55%) in rev-vdW-DF2, 0.28 eV (51%) in RPBE. RPBE has no dispersion term, so can put a state that dispersion binds, as it does a large adsorbed molecule, far too high. The methods' agreement is therefore also counted without it. A value “on a cluster” is a hybrid's on the slab, corrected to the named method on a cluster that is cut from it, and so isn't independent of that hybrid's."], "members": [{"member": "(001)-2×1", "r²SCAN+rVV10": 1.09, "CCSD(T) on a cluster": 1.22, "HSE06-D3(BJ)": 0.99, "rev-vdW-DF2": 1.03, "RPBE": 2.13, "ωB97M-V": 1.14}, {"member": "(110)", "r²SCAN+rVV10": 1.73, "CCSD(T) on a cluster": 1.94, "HSE06-D3(BJ)": 1.67, "rev-vdW-DF2": 1.59, "RPBE": 2.72, "ωB97M-V": 1.89}, {"member": "(111)", "r²SCAN+rVV10": 1.64, "CCSD(T) on a cluster": 1.93, "HSE06-D3(BJ)": 1.61, "rev-vdW-DF2": 1.55, "RPBE": 2.54, "ωB97M-V on a cluster": 1.85}], "agreement": {"margin": 0.03, "all methods but CCSD(T) on a cluster and RPBE and ωB97M-V on a cluster": {"on_each_member's_sign": {"agree": 3, "disagree": 0}, "on_each_pair's_order": {"agree": 3, "disagree": 0}}, "all methods": {"on_each_member's_sign": {"agree": 3, "disagree": 0}, "on_each_pair's_order": {"agree": 2, "disagree": 0, "too_close_to_tell": 1}}, "HSE06-D3(BJ) against r²SCAN+rVV10": {"on_each_member's_sign": {"agree": 3, "disagree": 0}, "on_each_pair's_order": {"agree": 3, "disagree": 0}, "mean_difference": -0.0633, "mean_absolute_difference_as_percent_of_the_mean_size": 4.3, "mean_absolute_difference_in_changes_between_members_as_percent_of_their_mean_size": 10.9}, "rev-vdW-DF2 against r²SCAN+rVV10": {"on_each_member's_sign": {"agree": 3, "disagree": 0}, "on_each_pair's_order": {"agree": 3, "disagree": 0}, "mean_difference": -0.0967, "mean_absolute_difference_as_percent_of_the_mean_size": 6.5, "mean_absolute_difference_in_changes_between_members_as_percent_of_their_mean_size": 12.5}, "ωB97M-V against r²SCAN+rVV10": {"on_each_member's_sign": {"agree": 2, "disagree": 0}, "on_each_pair's_order": {"agree": 1, "disagree": 0}, "mean_difference": 0.105, "mean_absolute_difference_as_percent_of_the_mean_size": 7.4, "mean_absolute_difference_in_changes_between_members_as_percent_of_their_mean_size": 17.2}, "CCSD(T) on a cluster against r²SCAN+rVV10": {"on_each_member's_sign": {"agree": 3, "disagree": 0}, "on_each_pair's_order": {"agree": 2, "disagree": 0, "too_close_to_tell": 1}, "mean_difference": 0.21, "mean_absolute_difference_as_percent_of_the_mean_size": 14.1, "mean_absolute_difference_in_changes_between_members_as_percent_of_their_mean_size": 25.0}, "RPBE against r²SCAN+rVV10": {"on_each_member's_sign": {"agree": 3, "disagree": 0}, "on_each_pair's_order": {"agree": 3, "disagree": 0}, "mean_difference": 0.977, "mean_absolute_difference_as_percent_of_the_mean_size": 65.7, "mean_absolute_difference_in_changes_between_members_as_percent_of_their_mean_size": 21.9}}}, {"quantity": "the adsorption energy, in eV", "methods_and_checks": ["Plane-wave PAW DFT on slabs in the DFT code, with no zero-point terms. A learned potential proposed the structures, r²SCAN+rVV10 converged them, and any other method is a single point on those. This sort of step hasn't been checked against measurements. Where 17 of our saddles' energies from the gas were set against experiments, mostly for small molecules on silicon and metals, r²SCAN+rVV10 was off by 0.38 eV on average (70% of their mean size), and too low in 16. On the same structures the error was 0.30 eV (55%) in rev-vdW-DF2, 0.28 eV (51%) in RPBE. RPBE has no dispersion term, so can put a state that dispersion binds, as it does a large adsorbed molecule, far too high. The methods' agreement is therefore also counted without it. A value “on a cluster” is a hybrid's on the slab, corrected to the named method on a cluster that is cut from it, and so isn't independent of that hybrid's."], "members": [{"member": "(001)-2×1", "r²SCAN+rVV10": -0.24, "CCSD(T) on a cluster": -0.28, "HSE06-D3(BJ)": -0.32, "rev-vdW-DF2": -0.21, "RPBE": 0.24, "ωB97M-V": -0.29}, {"member": "(110)", "r²SCAN+rVV10": -0.33, "CCSD(T) on a cluster": -0.34, "HSE06-D3(BJ)": -0.32, "rev-vdW-DF2": -0.38, "RPBE": 0.14, "ωB97M-V": -0.35}, {"member": "(111)", "r²SCAN+rVV10": -0.24, "CCSD(T) on a cluster": -0.29, "HSE06-D3(BJ)": -0.3, "rev-vdW-DF2": -0.22, "RPBE": 0.14, "ωB97M-V on a cluster": -0.29}], "agreement": {"margin": 0.03, "all methods but CCSD(T) on a cluster and RPBE and ωB97M-V on a cluster": {"on_each_member's_sign": {"agree": 3, "disagree": 0}, "on_each_pair's_order": {"agree": 0, "disagree": 0, "too_close_to_tell": 3}}, "all methods": {"on_each_member's_sign": {"agree": 0, "disagree": 3}, "on_each_pair's_order": {"agree": 0, "disagree": 0, "too_close_to_tell": 3}}, "HSE06-D3(BJ) against r²SCAN+rVV10": {"on_each_member's_sign": {"agree": 3, "disagree": 0}, "on_each_pair's_order": {"agree": 0, "disagree": 0, "too_close_to_tell": 3}, "mean_difference": -0.0433, "mean_absolute_difference_as_percent_of_the_mean_size": 18.5, "mean_absolute_difference_in_changes_between_members_as_percent_of_their_mean_size": 100.0}, "rev-vdW-DF2 against r²SCAN+rVV10": {"on_each_member's_sign": {"agree": 3, "disagree": 0}, "on_each_pair's_order": {"agree": 2, "disagree": 0, "too_close_to_tell": 1}, "mean_difference": 0.0, "mean_absolute_difference_as_percent_of_the_mean_size": 12.3, "mean_absolute_difference_in_changes_between_members_as_percent_of_their_mean_size": 88.9}, "ωB97M-V against r²SCAN+rVV10": {"on_each_member's_sign": {"agree": 2, "disagree": 0}, "on_each_pair's_order": {"agree": 1, "disagree": 0}, "mean_difference": -0.035, "mean_absolute_difference_as_percent_of_the_mean_size": 12.3, "mean_absolute_difference_in_changes_between_members_as_percent_of_their_mean_size": 33.3}, "CCSD(T) on a cluster against r²SCAN+rVV10": {"on_each_member's_sign": {"agree": 3, "disagree": 0}, "on_each_pair's_order": {"agree": 2, "disagree": 0, "too_close_to_tell": 1}, "mean_difference": -0.0333, "mean_absolute_difference_as_percent_of_the_mean_size": 12.3, "mean_absolute_difference_in_changes_between_members_as_percent_of_their_mean_size": 44.4}, "RPBE against r²SCAN+rVV10": {"on_each_member's_sign": {"agree": 0, "disagree": 3}, "on_each_pair's_order": {"agree": 1, "disagree": 0, "too_close_to_tell": 2}, "mean_difference": 0.443, "mean_absolute_difference_as_percent_of_the_mean_size": 164.2, "mean_absolute_difference_in_changes_between_members_as_percent_of_their_mean_size": 111.1}}}, {"quantity": "the reaction energy, in eV", "methods_and_checks": ["Plane-wave PAW DFT on slabs in the DFT code, with no zero-point terms. A learned potential proposed the structures, r²SCAN+rVV10 converged them, and any other method is a single point on those. This sort of step hasn't been checked against measurements. Where 17 of our saddles' energies from the gas were set against experiments, mostly for small molecules on silicon and metals, r²SCAN+rVV10 was off by 0.38 eV on average (70% of their mean size), and too low in 16. On the same structures the error was 0.30 eV (55%) in rev-vdW-DF2, 0.28 eV (51%) in RPBE. RPBE has no dispersion term, so can put a state that dispersion binds, as it does a large adsorbed molecule, far too high. The methods' agreement is therefore also counted without it. A value “on a cluster” is a hybrid's on the slab, corrected to the named method on a cluster that is cut from it, and so isn't independent of that hybrid's."], "members": [{"member": "(001)-2×1", "r²SCAN+rVV10": -0.32, "CCSD(T) on a cluster": -0.36, "HSE06-D3(BJ)": -0.26, "rev-vdW-DF2": -0.25, "RPBE": -0.37, "ωB97M-V": -0.35}, {"member": "(110)", "r²SCAN+rVV10": -0.71, "CCSD(T) on a cluster": -0.7, "HSE06-D3(BJ)": -0.62, "rev-vdW-DF2": -0.72, "RPBE": -0.96, "ωB97M-V": -0.7}, {"member": "(111)", "r²SCAN+rVV10": -0.34, "CCSD(T) on a cluster": -0.32, "HSE06-D3(BJ)": -0.28, "rev-vdW-DF2": -0.27, "RPBE": -0.45, "ωB97M-V on a cluster": -0.31}], "agreement": {"margin": 0.03, "all methods but CCSD(T) on a cluster and RPBE and ωB97M-V on a cluster": {"on_each_member's_sign": {"agree": 3, "disagree": 0}, "on_each_pair's_order": {"agree": 2, "disagree": 0, "too_close_to_tell": 1}}, "all methods": {"on_each_member's_sign": {"agree": 3, "disagree": 0}, "on_each_pair's_order": {"agree": 2, "disagree": 1}}, "HSE06-D3(BJ) against r²SCAN+rVV10": {"on_each_member's_sign": {"agree": 3, "disagree": 0}, "on_each_pair's_order": {"agree": 2, "disagree": 0, "too_close_to_tell": 1}, "mean_difference": 0.07, "mean_absolute_difference_as_percent_of_the_mean_size": 15.3, "mean_absolute_difference_in_changes_between_members_as_percent_of_their_mean_size": 7.7}, "rev-vdW-DF2 against r²SCAN+rVV10": {"on_each_member's_sign": {"agree": 3, "disagree": 0}, "on_each_pair's_order": {"agree": 2, "disagree": 0, "too_close_to_tell": 1}, "mean_difference": 0.0433, "mean_absolute_difference_as_percent_of_the_mean_size": 10.9, "mean_absolute_difference_in_changes_between_members_as_percent_of_their_mean_size": 20.5}, "ωB97M-V against r²SCAN+rVV10": {"on_each_member's_sign": {"agree": 2, "disagree": 0}, "on_each_pair's_order": {"agree": 1, "disagree": 0}, "mean_difference": -0.01, "mean_absolute_difference_as_percent_of_the_mean_size": 3.9, "mean_absolute_difference_in_changes_between_members_as_percent_of_their_mean_size": 10.3}, "CCSD(T) on a cluster against r²SCAN+rVV10": {"on_each_member's_sign": {"agree": 3, "disagree": 0}, "on_each_pair's_order": {"agree": 2, "disagree": 0, "too_close_to_tell": 1}, "mean_difference": -0.00333, "mean_absolute_difference_as_percent_of_the_mean_size": 5.1, "mean_absolute_difference_in_changes_between_members_as_percent_of_their_mean_size": 15.4}, "RPBE against r²SCAN+rVV10": {"on_each_member's_sign": {"agree": 3, "disagree": 0}, "on_each_pair's_order": {"agree": 2, "disagree": 0, "too_close_to_tell": 1}, "mean_difference": -0.137, "mean_absolute_difference_as_percent_of_the_mean_size": 29.9, "mean_absolute_difference_in_changes_between_members_as_percent_of_their_mean_size": 51.3}}}]}